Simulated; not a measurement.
{"formula": "Ti5Ga3", "space_group": "P6_3/mcm", "property": "phonon spectrum", "method": {"name": "harmonic phonons by finite displacements in r²SCAN", "program": "The DFT code for the forces and phonopy 4.13 for the interpolation, with our own scripts for the force constants and sums", "known_error": "In our tests on crystals that r²SCAN makes magnetic metals, the highest optical frequency at Γ, without any longitudinal shift, was typically 4% from the measured one and at worst 19% (12 crystals), but it gave a stable ferromagnet (hcp Co) a large imaginary mode in two programs."}, "notes": ["The force constants are from frozen waves at 4 distinct wavevectors, on a superlattice that is at least 10 Å across.", "The electrons are smeared by 0.15 eV, which weakens any anomaly that comes from the Fermi surface.", "The sums over the modes are given whether or not the crystal survives to each temperature, and leave out anharmonicity, thermal expansion, the electrons' part and the spins' part.", "The k-points can move a metal's low modes far: in our tests a denser mesh raised one by half in one metal, and made a large imaginary one real in another.", "The spectrum is that of this magnetic state, and weak moments that the real metal lacks could hide an instability.", "An instability that the Fermi surface causes between the calculated wavevectors could be missed, as could a weak one to a uniform strain.", "The Debye temperature is that of a Debye spectrum with the same mean frequency, and can lie far from the usual one, which rests on the sound waves.", "The dispersion's lines are in the reciprocal axes of the conventional cell, and run from Γ up to the wave that doubles the primitive cell. A point with * is interpolated, which is least sure for the lowest branches, and can make a real mode imaginary.", "The remaining notes are on the crystal's structure and ground state.", "A real form can lie above another if it is made at high pressure or temperature. DFT can also misrank two forms, as r²SCAN puts rutile above anatase, and hcp Co above bcc.", "r²SCAN can give a metal moments that are too large, or that the real one lacks, and can choose the wrong order."], "caution": "Some of these results are doubtful; see the notes after them.", "structure": {"cell": {"a": 7.572, "c": 5.303}, "sites": [["Ti", "4d", "1/3", "2/3", 0], ["Ti", "6g", 0.239, 0, 0.25], ["Ga", "6g", 0.6059, 0, 0.25]], "relaxed_in": "r²SCAN", "starting_structure": "a calculated one from the Materials Project"}, "values": {"has_imaginary_modes": false, "highest_frequency_cm-1": 319, "optical_frequencies_at_gamma_cm-1": [65, 65, 127, 127, 128, 128, 136, 140, 140, 155, 155, 156, 160, 160, 160, 168, 169, 184, 184, 185, 189, 189, 198, 198, 208, 215, 235, 237, 238, 239, 239, 251, 251, 259, 259, 276, 276, 276, 283, 290, 290, 290, 291, 291, 319], "frequencies_at_zone_boundary_cm-1": {"M": [69, 75, 86, 102, 103, 103, 106, 110, 123, 124, 126, 138, 140, 152, 162, 172, 174, 174, 175, 176, 181, 187, 191, 194, 195, 196, 201, 202, 212, 215, 222, 224, 240, 240, 241, 253, 254, 256, 256, 265, 273, 286, 292, 293, 294, 298, 310, 314], "L": [88, 88, 103, 103, 104, 104, 121, 121, 137, 137, 141, 141, 154, 154, 167, 167, 170, 170, 175, 175, 178, 178, 183, 183, 191, 191, 195, 195, 211, 211, 248, 248, 251, 251, 254, 254, 255, 255, 271, 271, 283, 283, 290, 290, 298, 298, 300, 300], "A": [97, 97, 97, 97, 107, 107, 107, 107, 144, 144, 159, 159, 161, 161, 161, 161, 164, 164, 174, 174, 179, 179, 179, 179, 185, 185, 185, 185, 232, 232, 235, 235, 235, 235, 255, 255, 275, 275, 279, 279, 279, 279, 289, 289, 289, 289, 308, 308]}, "dispersion_cm-1": {"(ζ, 0, 0)": {"ζ = 0": [0, 0, 0, 65, 65, 127, 127, 128, 128, 136, 140, 140, 155, 155, 156, 160, 160, 160, 168, 169, 184, 184, 185, 189, 189, 198, 198, 208, 215, 235, 237, 238, 239, 239, 251, 251, 259, 259, 276, 276, 276, 283, 290, 290, 290, 291, 291, 319], "ζ = 1/4*": [46, 48, 67, 80, 84, 118, 120, 125, 125, 129, 130, 134, 147, 154, 156, 161, 165, 167, 169, 172, 178, 185, 191, 194, 196, 198, 204, 212, 217, 224, 227, 232, 240, 241, 246, 246, 253, 255, 269, 269, 279, 283, 289, 291, 294, 295, 305, 316], "ζ = 1/2": [69, 75, 86, 102, 103, 103, 106, 110, 123, 124, 126, 138, 140, 152, 162, 172, 174, 174, 175, 176, 181, 187, 191, 194, 195, 196, 201, 202, 212, 215, 222, 224, 240, 240, 241, 253, 254, 256, 256, 265, 273, 286, 292, 293, 294, 298, 310, 314]}, "(ζ, ζ, 0)": {"ζ = 0": [0, 0, 0, 65, 65, 127, 127, 128, 128, 136, 140, 140, 155, 155, 156, 160, 160, 160, 168, 169, 184, 184, 185, 189, 189, 198, 198, 208, 215, 235, 237, 238, 239, 239, 251, 251, 259, 259, 276, 276, 276, 283, 290, 290, 290, 291, 291, 319], "ζ = 1/3*": [72, 72, 90, 90, 98, 98, 117, 117, 119, 119, 122, 160, 160, 161, 164, 168, 172, 174, 174, 174, 174, 187, 187, 189, 189, 195, 198, 203, 203, 215, 225, 225, 229, 244, 247, 249, 249, 261, 264, 264, 277, 283, 283, 296, 296, 296, 314, 314], "ζ = 1/2": [69, 75, 86, 102, 103, 103, 106, 110, 123, 124, 126, 138, 140, 152, 162, 172, 174, 174, 175, 176, 181, 187, 191, 194, 195, 196, 201, 202, 212, 215, 222, 224, 240, 240, 241, 253, 254, 256, 256, 265, 273, 286, 292, 293, 294, 298, 310, 314]}, "(0, 0, ζ)": {"ζ = 0": [0, 0, 0, 65, 65, 127, 127, 128, 128, 136, 140, 140, 155, 155, 156, 160, 160, 160, 168, 169, 184, 184, 185, 189, 189, 198, 198, 208, 215, 235, 237, 238, 239, 239, 251, 251, 259, 259, 276, 276, 276, 283, 290, 290, 290, 291, 291, 319], "ζ = 1/4*": [58, 58, 80, 80, 92, 112, 112, 131, 131, 140, 144, 144, 157, 158, 158, 161, 163, 169, 170, 170, 174, 182, 182, 188, 188, 195, 195, 199, 230, 230, 231, 233, 234, 246, 246, 253, 270, 270, 275, 279, 279, 287, 288, 289, 289, 290, 290, 318], "ζ = 1/2": [97, 97, 97, 97, 107, 107, 107, 107, 144, 144, 159, 159, 161, 161, 161, 161, 164, 164, 174, 174, 179, 179, 179, 179, 185, 185, 185, 185, 232, 232, 235, 235, 235, 235, 255, 255, 275, 275, 279, 279, 279, 279, 289, 289, 289, 289, 308, 308]}}, "density_of_states": {"bin_width_cm-1": 20, "percent_of_modes": [0, 0, 0, 3, 5, 6, 8, 7, 14, 13, 4, 5, 12, 7, 11, 4]}, "mean_frequency_cm-1": 197, "mean_frequency_by_element_cm-1": {"Ti": 209, "Ga": 177}, "debye_temperature_of_the_mean_frequency_K": 377, "widest_gap_cm-1": 0, "zero_point_energy_meV_per_atom": 36.6, "vibrational_free_energy_meV_per_atom": {"50 K": 36, "100 K": 34, "200 K": 19, "298 K": -6, "600 K": -126, "1000 K": -343}, "vibrational_entropy_J_per_K_mol_atoms": {"50 K": 1.7, "100 K": 7.9, "200 K": 20.1, "298 K": 29.0, "600 K": 45.6, "1000 K": 58.2}, "isochoric_heat_capacity_J_per_K_mol_atoms": {"50 K": 4.7, "100 K": 13.6, "200 K": 20.9, "298 K": 23.0, "600 K": 24.4, "1000 K": 24.8}, "isochoric_specific_heat_at_298_K_J_per_g_K": 0.41, "mean_on_site_force_constant_N_per_m": {"Ti": 134, "Ga": 147}, "rms_displacement_along_one_axis_at_298_K_Å": {"Ti": 0.075, "Ga": 0.076}, "rms_displacement_along_one_axis_at_0_K_Å": {"Ti": 0.044, "Ga": 0.04}, "rms_displacement_by_axis_at_298_K_Å": {"Ti": {"c": 0.074, "perpendicular to c": 0.076}, "Ga": {"c": 0.089, "perpendicular to c": 0.069}}}, "ground_state": {"method": "r²SCAN", "program": "dft", "energy_above_hull_meV_per_atom": 26, "magnetic_order": "ferromagnetic"}, "notes_on_the_results": {"notes": ["Those differ slightly, which adds to the error of any difference between the runs, and can by itself fail a check.", "The zone's boundary is listed only where a wave doubles the cell. The softest mode there has 66% of its kinetic energy on Ga and 34% on Ti. Ga moves furthest.", "The spectrum has no gap wider than 6 cm⁻¹.", "The forces are those of its calculated ferromagnetic order at 0 K.", "The remaining notes are on the crystal's structure and ground state.", "The crystal lies 26 meV per atom above another structure of this formula, one from the Materials Project in space group I4/mcm."]}, "run_times": {"this_property": ["r²SCAN single point, 14 runs (spin-polarised): from 14 s (16 atoms, 480 k-points) to 18 min (32 atoms, 240 k-points) on 16 vCPUs, summing to 1.8 h.", "r²SCAN single point, 11 runs (32 atoms, 240 k-points, spin-polarised): 24 to 69 min each on 16 vCPUs (Intel Xeon), summing to 7.5 h.", "phonopy, phonon spectrum and thermal properties from given force constants (16 atoms): 2 s on 4 vCPUs (Intel Xeon).", "phonopy, phonon density of states from given force constants (16 atoms): 2 s on 4 vCPUs (Intel Xeon).", "phonopy, phonon dispersion from given force constants (16 atoms): 1 s on 4 vCPUs (Intel Xeon).", "Together these used 149 vCPU-hours."]}}